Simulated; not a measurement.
{"material": "amorphous Si₆₉Al₃₁ oxynitride with 17% N", "family": "silicate glasses and oxynitrides", "design": {"base": "Si", "second": "Al", "second_percent": 31, "third": null, "third_percent": 0, "fourth": null, "fourth_percent": 0, "nitrogen": 17}, "nominal_atomic_percent": {"Al": 11.48, "N": 10.7, "O": 52.26, "Si": 25.55}, "method": "One cell of this glass, which learned potentials quenched from the melt and DFT then relaxed. One cell's values scatter about the glass's. Springs kept the hot anions from pairing. So fast a quench leaves more disorder than a real glass has, and the composition may really crystallise or unmix. VASP then calculated the cells in r²SCAN+rVV10 at one k-point, without spin. A cell counts as relaxed if no force is over 0.15 eV/Å. A learned potential proposes how the ions follow a strain or a field, and directions in which it slides are pinned. That can leave one cell's modulus a fifth too high. The moduli are Voigt's averages, an upper bound. Neighbours are counted within 1.32 times the cation's usual distance to its three nearest anions, and their means are over the cations. The mean bond length averages each kind of bond's median. The formation energy is from the elements' crystals and molecules, whose runs had their own cutoff and k-meshes, with no correction. The electrons' responses are plain r²SCAN's. The spectrum is of independent electrons on a finer mesh, with the empty bands raised by HSE06's shift. Tauc's line is fitted where α is 30,000 to 200,000 per cm, and no gap is given where it ends well below the cells' lowest transitions. The index is at 633 nm, from ε∞ in a finite field, with that spectrum's dispersion.", "check_against_measurements": {"summary": "Against measurements on dense films and bulk glasses of oxides and oxynitrides, this method's mean error, and its root-mean-square error in a change, were: density 1% low and 5% (45 cases); Young's modulus 18% low and 21% (29 cases); index 1% high and 3% (34 cases); dielectric constant κ 3% low and 37% (76 cases); Tauc gap 13% low and 23% (31 cases, and 1 with no value). Over amorphous materials of all sorts, they were 1% high and 2% for 50 bond lengths, and 1% high and 13% for 53 coordination numbers. No formation energy or thermal conductivity was compared.", "properties": {"density": {"bar": "met", "least_change_taken_as_resolved": "12%"}, "Young's modulus": {"bar": "missed, with an error in a change of 21% (23% among films), against a bar of 11% and 64% for predicting no change", "least_change_taken_as_resolved": "26%"}, "refractive index": {"bar": "missed, with an error in a change of 4.1% among films, against a bar of 3.5% and 19% for predicting no change", "least_change_taken_as_resolved": "7%"}, "dielectric constant κ": {"bar": "missed, with an error in a change of 37% (45% among films), against a bar of 15% and 90% for predicting no change", "least_change_taken_as_resolved": "57%"}, "Tauc gap": {"bar": "missed, with an error in a change of 23%, against a bar of 9% and 39% for predicting no change", "least_change_taken_as_resolved": "26%"}, "mean bond length": {"bar": "missed, with an error in a change of 2.7% among films, against a bar of 2% and 22% for predicting no change", "least_change_taken_as_resolved": "4%"}, "mean coordination number": {"bar": "missed, with an error in a change of 13% (15% among films), against a bar of 10% and 69% for predicting no change", "least_change_taken_as_resolved": "17%"}}}, "atoms_in_the_cell": {"Al": 11, "N": 11, "O": 52, "Si": 26}, "density_g_per_cm3": 2.629, "youngs_modulus_gpa": 128.056, "mean_coordination": 4.108, "mean_bond_length_angstrom": 1.702, "formation_energy_ev_per_atom": -2.633, "static_dielectric_constant": 5.846, "refractive_index": 1.622, "tauc_gap_ev": 5.623, "bulk_modulus_gpa": 80.485, "shear_modulus_gpa": 51.852, "electronic_dielectric_constant": 2.592, "hse06_gap_between_levels_at_gamma_ev": 5.46, "failures": [], "structure_from_the_learned_potential": {"cubic_cell_side_angstrom": 10.86, "positions_angstrom": {"Al": [[6.049, 6.95, 1.677], [1.736, 5.391, 5.349], [1.303, 1.467, 1.456], [10.586, 4.395, 1.913], [4.37, 6.05, 4.389], [8.321, 2.791, 3.149], [9.558, 5.262, 9.611], [4.737, 7.009, 7.119], [4.406, 4.085, 6.486], [4.543, 10.852, 4.138], [1.781, 5.814, 8.388]], "N": [[0.742, 5.902, 1.912], [2.648, 4.132, 8.675], [6.177, 6.702, 8.609], [1.463, 9.665, 9.574], [3.487, 7.242, 8.735], [0.343, 0.095, 2.818], [3.329, 2.62, 6.522], [1.125, 7.536, 7.924], [0.13, 6.066, 4.54], [7.613, 4.529, 9.742], [9.192, 7.02, 8.926]], "O": [[2.799, 5.131, 0.335], [0.599, 0.944, 10.817], [7.03, 8.361, 1.877], [0.913, 5.148, 6.931], [1.418, 1.451, 4.693], [4.215, 2.817, 10.501], [4.847, 4.266, 4.686], [0.745, 2.66, 7.103], [4.887, 5.158, 9.854], [10.607, 0.542, 8.342], [5.033, 6.626, 2.981], [2.575, 6.459, 4.122], [2.144, 3.895, 4.528], [9.855, 4.085, 8.399], [9.878, 9.149, 7.359], [7.473, 0.906, 9.851], [7.824, 2.839, 1.213], [5.767, 4.192, 7.558], [3.074, 1.431, 1.511], [6.748, 2.661, 3.828], [5.565, 10.851, 8.27], [8.166, 0.26, 7.41], [10.441, 9.302, 0.834], [4.701, 0.082, 5.826], [6.965, 5.443, 1.408], [10.267, 0.18, 5.666], [9.513, 1.807, 3.851], [9.273, 4.339, 3.178], [2.133, 9.821, 1.343], [9.449, 4.75, 0.529], [9.677, 4.074, 5.756], [2.224, 1.383, 8.782], [0.561, 2.942, 1.843], [8.158, 6.022, 4.733], [7.434, 9.156, 8.994], [5.239, 8.63, 6.923], [5.072, 7.491, 0.294], [1.026, 8.362, 3.224], [5.7, 6.525, 5.629], [3.003, 10.122, 3.777], [4.851, 3.322, 2.103], [8.653, 0.49, 1.234], [1.727, 7.614, 0.189], [7.846, 7.54, 6.789], [4.07, 1.888, 4.078], [0.609, 5.624, 9.905], [5.825, 1.186, 0.957], [8.776, 9.752, 3.111], [6.02, 10.446, 3.301], [3.541, 5.721, 6.341], [3.085, 9.75, 7.596], [7.109, 8.48, 4.537]], "Si": [[7.169, 9.303, 3.151], [2.653, 2.446, 4.973], [4.637, 10.086, 7.138], [1.729, 9.784, 2.915], [7.406, 1.279, 0.556], [7.805, 4.442, 0.535], [9.554, 5.226, 4.593], [2.242, 2.682, 7.814], [2.342, 8.615, 8.496], [9.733, 10.756, 7.156], [7.137, 10.731, 8.625], [10.633, 3.941, 7.055], [5.221, 3.065, 3.647], [7.199, 7.153, 5.374], [1.137, 9.117, 0.284], [6.302, 4.945, 8.857], [9.734, 10.307, 1.944], [7.638, 7.668, 8.378], [4.451, 2.1, 1.078], [1.095, 6.749, 3.334], [4.818, 6.9, 9.75], [3.516, 4.192, 10.088], [1.017, 0.464, 9.354], [10.39, 7.87, 8.12], [1.446, 6.049, 0.414], [10.768, 0.948, 4.318]]}}, "structure_relaxed_by_dft": {"cubic_cell_side_angstrom": 10.834, "positions_angstrom": {"Al": [[6.032, 6.94, 1.682], [1.724, 5.382, 5.341], [1.293, 1.468, 1.456], [10.554, 4.391, 1.915], [4.346, 6.043, 4.386], [8.299, 2.784, 3.138], [9.542, 5.246, 9.601], [4.715, 6.987, 7.108], [4.396, 4.071, 6.465], [4.55, 0.011, 4.111], [1.772, 5.794, 8.369]], "N": [[0.737, 5.894, 1.909], [2.632, 4.111, 8.653], [6.172, 6.691, 8.609], [1.443, 9.632, 9.537], [3.472, 7.215, 8.717], [0.35, 0.094, 2.8], [3.331, 2.599, 6.5], [1.124, 7.509, 7.878], [0.119, 6.054, 4.533], [7.597, 4.499, 9.722], [9.175, 7.002, 8.917]], "O": [[2.797, 5.106, 0.339], [0.593, 0.936, 10.799], [7.035, 8.337, 1.876], [0.906, 5.128, 6.915], [1.424, 1.441, 4.665], [4.216, 2.797, 10.465], [4.826, 4.265, 4.67], [0.745, 2.64, 7.065], [4.873, 5.142, 9.827], [10.558, 0.548, 8.329], [5.025, 6.64, 2.995], [2.563, 6.453, 4.119], [2.133, 3.889, 4.516], [9.851, 4.059, 8.405], [9.856, 9.13, 7.343], [7.465, 0.915, 9.82], [7.81, 2.83, 1.218], [5.751, 4.196, 7.536], [3.057, 1.436, 1.516], [6.734, 2.66, 3.826], [5.54, 0.006, 8.255], [8.131, 0.266, 7.366], [10.419, 9.26, 0.833], [4.706, 0.077, 5.797], [6.937, 5.432, 1.413], [10.256, 0.176, 5.65], [9.486, 1.794, 3.833], [9.243, 4.329, 3.173], [2.14, 9.8, 1.328], [9.424, 4.749, 0.539], [9.631, 4.069, 5.755], [2.218, 1.368, 8.758], [0.546, 2.935, 1.85], [8.117, 6.01, 4.704], [7.422, 9.148, 8.974], [5.232, 8.605, 6.926], [5.049, 7.475, 0.307], [1.025, 8.352, 3.221], [5.677, 6.506, 5.626], [3.014, 10.105, 3.759], [4.844, 3.321, 2.087], [8.632, 0.473, 1.235], [1.752, 7.594, 0.19], [7.834, 7.509, 6.776], [4.068, 1.885, 4.058], [0.611, 5.616, 9.884], [5.812, 1.174, 0.953], [8.778, 9.717, 3.12], [6.031, 10.449, 3.277], [3.518, 5.707, 6.327], [3.071, 9.726, 7.559], [7.074, 8.478, 4.539]], "Si": [[7.166, 9.288, 3.147], [2.65, 2.439, 4.955], [4.627, 10.066, 7.116], [1.739, 9.764, 2.899], [7.394, 1.273, 0.554], [7.782, 4.433, 0.538], [9.516, 5.215, 4.585], [2.241, 2.663, 7.785], [2.329, 8.59, 8.456], [9.701, 10.735, 7.133], [7.116, 10.721, 8.595], [10.603, 3.921, 7.044], [5.21, 3.066, 3.633], [7.17, 7.141, 5.363], [1.141, 9.089, 0.276], [6.294, 4.935, 8.839], [9.72, 10.27, 1.937], [7.628, 7.655, 8.366], [4.44, 2.088, 1.071], [1.085, 6.74, 3.332], [4.801, 6.886, 9.735], [3.508, 4.169, 10.06], [1.001, 0.461, 9.33], [10.368, 7.851, 8.101], [1.45, 6.035, 0.418], [10.746, 0.944, 4.301]]}}, "run_times": ["melt and quench on the learned potential PET-MAD-S 1.6 (with VASP's single points, to correct its pressure), 6 runs (97 to 100 atoms): 5,486 to 7,008 s each on 4 vCPUs (AMD EPYC).", "r²SCAN+rVV10 relaxation in VASP, 6 runs (97 to 100 atoms): 243 to 354 s each on 16 vCPUs (AMD EPYC, Intel Xeon).", "r²SCAN response to a field in VASP, 4 runs (100 atoms): 485 to 1,209 s each on 16 vCPUs (AMD EPYC, Intel Xeon).", "r²SCAN+rVV10 force constants in VASP, 4 runs (100 atoms): 512 to 665 s each on 16 vCPUs (AMD EPYC).", "r²SCAN+rVV10 elastic constants in VASP, 6 runs (97 to 100 atoms): 526 to 1,082 s each on 16 vCPUs (AMD EPYC, Intel Xeon).", "HSE06 levels in VASP, 4 runs (100 atoms): 117 to 153 s each on 16 vCPUs (AMD EPYC).", "r²SCAN optical spectrum in VASP, 4 runs (100 atoms): 349 to 1,001 s each on 16 vCPUs (AMD EPYC, Intel Xeon).", "r²SCAN response to a field in VASP (again, by damped steps, as the Born charges had missed their sum rule) (100 atoms): 1,673 s on 16 vCPUs (AMD EPYC)."]}